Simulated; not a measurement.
{"formula": "TaMo5", "space_group": "Cmmm", "property": "Bader charges", "method": {"name": "r²SCAN, with Bader's analysis of the density", "program": "our DFT code", "known_error": "In our tests on over 100 crystals, our DFT code's and VASP's mean charges of an element differed by 0.01 e in the median, and by about 0.3 e at most, in perchlorates, where our DFT code's match a calculation with all the electrons."}, "notes": ["Sites are numbered by element in the order of the structure's list, and are given only where an element's atoms differ by 0.05 e or more.", "A Bader charge is not an oxidation state: in a salt it's usually smaller, and in an alloy it also counts how the atoms share the space.", "Our own script averages the atoms' charges, and gives any maximum of the density on a bond between two like atoms of a non-metal or metalloid to those atoms.", "Electrons between the atoms, as in an electride, count as an atom's unless the density has a maximum there.", "The values leave out spin–orbit coupling."], "structure": {"cell": {"a": 4.491, "b": 13.456, "c": 3.172}, "sites": [["Ta", "2a", 0, 0, 0], ["Mo", "2c", 0.5, 0, 0.5], ["Mo", "4i", 0, 0.333, 0], ["Mo", "4j", 0, 0.1694, 0.5]], "relaxed_in": "r²SCAN", "starting_structure": "a calculated one from the Alexandria database"}, "values": {"mean_charges_e": {"Ta": 0.62, "Mo": -0.12}, "charges_of_unlike_sites_e": {"Mo1": -0.29, "Mo2": -0.02, "Mo3": -0.15}, "mean_basin_volumes_Å3": {"Ta": 15.0, "Mo": 16.2}}, "ground_state": {"method": "r²SCAN", "program": "our DFT code", "energy_above_hull_meV_per_atom": 6, "magnetic_order": "none"}, "run_times": {"this_property": ["Our DFT code, r²SCAN single point with Bader charges (6 atoms, 936 k-points): 59 s on 4 vCPUs (Intel Xeon)."]}}